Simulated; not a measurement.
{"subject": "A step of wet etching: the Si–H bond of Si(OH)–H on an edge of a ten-atom cage cut from silicon and capped with H, as on a (100) face, attacked in water by HF, with 3 further water molecules", "context": "The cluster is a free molecule that stands for one site of silicon, with no lattice to hold it. The etchant is met in dilute HF. Clusters and etchants are crossed systematically, so this needn't be a workable etch, and one step's rate isn't a film's etch rate.", "cluster_smiles": "O[Si:1]1([H:2])[SiH]2[SiH2][SiH]3[SiH2][SiH]([SiH2]2)[SiH2][SiH]1[SiH2]3", "etchant_smiles": "[FH:3]", "numbered_atoms": "1 is the centre, 2 leaves it, and 3 or an atom like it attacks. Protons on N, O, S and halogens are free to move, so the names are of the starting forms.", "total_charge": 0, "method": {"search": "A learned potential (OrbMol-v2), with a correction for the solvent that we fitted to DFT, searched at random for the complexes, intermediates and saddles, with protons passing directly or by way of the other molecules. It kept only paths on which the named etchant breaks the named bond, though a water may bind the centre too, and which leave the cluster's other bonds whole. So an attack by another of the molecules, on another bond or on a capping group may be faster. Most of that search ran on a quicker network that we taught to copy the potential, which then refined the lowest. All structures are closed shells, so no path by way of radicals, or of the solid's own electrons and holes, was searched.", "structures_and_vibrations": "B3LYP-D4 in PySCF, in a C-PCM continuum of water with SMD's radii (but at least 2 Å for metals), then converged the lowest candidates, followed each saddle downhill to both its ends by relaxations in short steps, and gave the vibrations, by differences of its forces. Its basis is def2-SVP on H to F, and def2-TZVP on heavier atoms without the main groups' f functions, with diffuse functions on N, chalcogens and halogens. Every structure, vibration and energy here is from DFT or beyond. ", "energies": "Final energies are single points by PySCF, in the def2-TZVPD basis with density fitting, in SMD's continuum of water at 25 °C, with SMD18's radii for Br and I and at least 2 Å for each metal. Elements past Kr have def2's scalar-relativistic core potentials, and there is no other relativity, no spin–orbit coupling and no counterpoise correction. The second continuum is C-PCM, with 1.2 times the van der Waals radii (1.32 Å for H, and at least 2.4 Å for metals) and no surface tensions. The values in a vacuum are on the same structures. There most ions with two or more negative charges don't bind their last electrons, which only the basis holds in. CCSD(T) is a composite estimate of its basis limit in a vacuum, with ωB97M-V's solvation energy added: Hartree–Fock in quadruple zeta, MP2's correlation extrapolated from triple and quadruple zeta (both by PySCF), and Psi4's DLPNO-CCSD(T) less its local MP2 in triple zeta, with its normal cut-offs, but for a tight one on pairs and looser ones on triples. The bases are jun-cc-pV(n+d)Z for H, B to F and Al to Cl, cc-pwCVnZ for the d block, and aug-cc-pwCVnZ less its highest diffuse shell for the heavier p block, with core potentials from Cu on. The d block's outer cores and the heavier p block's d shells are correlated, and other cores are frozen. On 14 small reactions of ours, the local approximation was 0.014 eV (0.6% of their mean size) from canonical CCSD(T) on average, and at most 0.04 eV (3%), and bound every complex a little too weakly.", "charges_and_bond_orders": "Charges, Wiberg's bond orders (both in intrinsic atomic orbitals) and frontier levels are ωB97M-V's in SMD. Atoms are numbered by their lines in that point's own structure, and angles are in degrees.", "free_energies": "A free energy adds to each method's energy the zero-point and thermal terms of a rigid rotor and harmonic oscillator, with Grimme's free-rotor entropy for soft modes, at 1 mol/L. Each state is the lowest arrangement that was found for it, with no symmetry number or entropy of conformers, so values are for one bond. Changes of conformer and of hydrogen bonds, the moves of protons away from an intermediate's centre or within the reactants' and products' complexes, and a metal's uptake of water are all taken to be fast.", "barriers_and_rates": "The barrier is the largest rise in free energy along the path, from the separate reactants, their complex, or any intermediate that is reached before that rise's top. B3LYP-D4, with estimated thermal terms, judges which minima off the path are so reached. But where such a minimum seemed deep enough to raise the barrier, and its way in lay within about 30 kJ/mol of that top, ωB97M-V at 25 °C settles it for all methods. Every method's barrier is along the path that is lowest by ωB97M-V, which needn't be its own lowest. Rates are Eyring's, with no tunnelling or recrossing. The continuum is that of pure water at 25 °C at every temperature, which is a rough stand-in for a hot or concentrated bath, and its own entropy is counted in the energy. Bringing molecules together costs a gas's entropy here, so a barrier from the separate reactants probably grows too fast with temperature, by roughly 15 kJ/mol in 100 K, and these rates give no reliable activation energy."}, "known_errors": "These calculations missed their check against measurements, in every method. On 31 measured rates of molecules in water, ωB97M-V's barriers are 13 kJ/mol (17%) off on average, which is over a hundredfold in rate. It orders 49 of 53 clearly different pairs of molecules' rates rightly, but its differences are about as far off as the measured ones are large. Against 19 etch rates of Si, Ge and their compounds, each taken as one site's barrier, it's 27 kJ/mol (30%) off, and orders only 16 of 21 clear pairs rightly, so it doesn't predict selectivities. Its 22 activation energies are 30 kJ/mol (51%) too low on average. No molecule tested an oxidation, fluoride's attack on Si, or any bond of Si or Ge but Si–O, and nothing tested HfO₂, ZrO₂, a low-k film or any III–V compound but AlN. For Si–Si and Si–H bonds, ωB97M-V's barriers are 4 kJ/mol (5%) off on average against five etch rates of silicon, in baths with no oxidant. In our own tests, three new searches in place of the one, with an earlier and less thorough way of following them up, moved 102 barriers by 4 kJ/mol (6%) on average, 13 of them by over 10, and by at most 26. Converging and vibrating the structures again in a triple-zeta basis on every atom moved 21 smaller cases' barriers by 1.2 kJ/mol (1.4%) on average, and by at most 4. The forces leave out the grid's response. Adding it, on a finer grid, moved 34 structures' free energies by 0.3 kJ/mol on average (0.4% of a typical barrier), and by at most 3.", "separate_reactants": {"about": "The zero of every level is the cluster alone at 1 mol/L, and the etchant together with its waters at 1 mol/L, each in the continuum.", "cluster": {"centre": "Si2", "centre's_charge": 0.74, "centre's_neighbours": [{"atoms": "Si2–H13", "group": "H, which leaves", "length_ang": 1.492, "bond_order": 0.9, "charge": -0.15}, {"atoms": "Si2–O1", "group": "OH", "length_ang": 1.675, "bond_order": 0.75, "charge": -0.9, "hydrogen_bonds_accepted": 0, "angle_from_the_leaving_atom": 110}, {"atoms": "Si2–Si3", "group": "SiH(Si)(Si)", "length_ang": 2.344, "bond_order": 0.97, "charge": 0.01, "angle_from_the_leaving_atom": 110}, {"atoms": "Si2–Si10", "group": "SiH(Si)(Si)", "length_ang": 2.351, "bond_order": 0.94, "charge": -0.02, "angle_from_the_leaving_atom": 109}], "highest_filled_eV": -9.195, "lowest_empty_eV": 0.374}, "etchant_with_its_waters": {"molecules": "HF + 3 H₂O", "highest_filled_eV": -11.694}}, "mechanism": "associative: the centre takes a new group, and the bond breaks afterwards", "lowest_path_found": [{"point": "the reactants' complex", "molecules": "Si₁₀H₁₆O + HF + 3 H₂O", "free_energy_at_25_C_kJ_per_mol": {"ωB97M-V": 17.6, "PBE0-D3(BJ)": 10.6, "r²SCAN-D4": 12.7, "LC-ωPBE-D3(BJ)": 15.6, "ωB97M-V in C-PCM": 22.0}, "energy_without_thermal_terms_by_ωB97M-V_kJ_per_mol": -38.0, "centre": "Si2", "centre's_charge": 0.73, "centre's_neighbours": [{"atoms": "Si2–H3", "group": "H, which leaves", "length_ang": 1.488, "bond_order": 0.93, "charge": -0.13}, {"atoms": "Si2–O1", "group": "OH", "length_ang": 1.668, "bond_order": 0.75, "charge": -0.89, "hydrogen_bonds_accepted": 1, "angle_from_the_leaving_atom": 105}, {"atoms": "Si2–Si4", "group": "SiH(Si)(Si)", "length_ang": 2.352, "bond_order": 0.95, "charge": -0.01, "angle_from_the_leaving_atom": 109}, {"atoms": "Si2–Si11", "group": "SiH(Si)(Si)", "length_ang": 2.353, "bond_order": 0.94, "charge": -0.03, "angle_from_the_leaving_atom": 109}]}, {"point": "saddle 1", "what": "Between the two ends of its descents, Si2–F13 forms, H32 moves from O16 to O14 and H38 moves from F13 to O16.", "unstable_mode_per_cm": "368i", "that_mode_mostly_changes": ["O14–H32", "O16–H32"], "free_energy_at_25_C_kJ_per_mol": {"ωB97M-V": 53.6, "PBE0-D3(BJ)": 51.9, "r²SCAN-D4": 46.1, "LC-ωPBE-D3(BJ)": 58.1, "ωB97M-V in C-PCM": 66.9}, "energy_without_thermal_terms_by_ωB97M-V_kJ_per_mol": -5.9, "centre": "Si2", "centre's_charge": 0.92, "centre's_neighbours": [{"atoms": "Si2–H3", "group": "H, which leaves", "length_ang": 1.492, "bond_order": 0.87, "charge": -0.18}, {"atoms": "Si2–O1", "group": "OH", "length_ang": 1.706, "bond_order": 0.68, "charge": -0.86, "hydrogen_bonds_accepted": 1, "angle_from_the_leaving_atom": 119}, {"atoms": "Si2–Si4", "group": "SiH(Si)(Si)", "length_ang": 2.447, "bond_order": 0.8, "charge": -0.09, "angle_from_the_leaving_atom": 92}, {"atoms": "Si2–Si11", "group": "SiH(Si)(Si)", "length_ang": 2.365, "bond_order": 0.9, "charge": -0.03, "angle_from_the_leaving_atom": 116}, {"atoms": "Si2–F13", "group": "F", "length_ang": 1.913, "bond_order": 0.31, "charge": -0.64, "hydrogen_bonds_accepted": 1, "angle_from_the_leaving_atom": 85}], "other_changing_bonds": [{"atoms": "F13–H38", "length_ang": 1.501, "bond_order": 0.16}, {"atoms": "O14–H32", "length_ang": 1.256, "bond_order": 0.38}, {"atoms": "O16–H32", "length_ang": 1.165, "bond_order": 0.46}]}, {"point": "intermediate 1", "what": "an adduct", "molecules": "Si₁₀H₁₆OF⁻ + H₃O⁺ + 2 H₂O", "free_energy_at_25_C_kJ_per_mol": {"ωB97M-V": 52.2, "PBE0-D3(BJ)": 51.4, "r²SCAN-D4": 45.9, "LC-ωPBE-D3(BJ)": 58.8, "ωB97M-V in C-PCM": 66.6}, "energy_without_thermal_terms_by_ωB97M-V_kJ_per_mol": -10.7, "centre": "Si2", "centre's_charge": 0.94, "centre's_neighbours": [{"atoms": "Si2–H3", "group": "H, which leaves", "length_ang": 1.494, "bond_order": 0.86, "charge": -0.19}, {"atoms": "Si2–O1", "group": "OH", "length_ang": 1.714, "bond_order": 0.67, "charge": -0.86, "hydrogen_bonds_accepted": 1, "angle_from_the_leaving_atom": 120}, {"atoms": "Si2–Si4", "group": "SiH(Si)(Si)", "length_ang": 2.368, "bond_order": 0.9, "charge": -0.04, "angle_from_the_leaving_atom": 116}, {"atoms": "Si2–Si11", "group": "SiH(Si)(Si)", "length_ang": 2.464, "bond_order": 0.77, "charge": -0.1, "angle_from_the_leaving_atom": 90}, {"atoms": "Si2–F13", "group": "F", "length_ang": 1.845, "bond_order": 0.35, "charge": -0.64, "hydrogen_bonds_accepted": 1, "angle_from_the_leaving_atom": 87}]}, {"point": "saddle 2", "what": "Between the two ends of its descents, Si2–H3 breaks and H34 moves from O14 to H3.", "unstable_mode_per_cm": "808i", "that_mode_mostly_changes": ["H3–H34", "O14–H34"], "free_energy_at_25_C_kJ_per_mol": {"ωB97M-V": 65.5, "PBE0-D3(BJ)": 60.4, "r²SCAN-D4": 49.9, "LC-ωPBE-D3(BJ)": 68.4, "ωB97M-V in C-PCM": 72.4}, "energy_without_thermal_terms_by_ωB97M-V_kJ_per_mol": 20.6, "centre": "Si2", "centre's_charge": 1.04, "centre's_neighbours": [{"atoms": "Si2–H3", "group": "H, which leaves", "length_ang": 1.817, "bond_order": 0.37, "charge": -0.3}, {"atoms": "Si2–O1", "group": "OH", "length_ang": 1.695, "bond_order": 0.7, "charge": -0.86, "hydrogen_bonds_accepted": 1, "angle_from_the_leaving_atom": 85}, {"atoms": "Si2–Si4", "group": "SiH(Si)(Si)", "length_ang": 2.351, "bond_order": 0.9, "charge": -0.01, "angle_from_the_leaving_atom": 84}, {"atoms": "Si2–Si11", "group": "SiH(Si)(Si)", "length_ang": 2.35, "bond_order": 0.9, "charge": -0.01, "angle_from_the_leaving_atom": 84}, {"atoms": "Si2–F13", "group": "F", "length_ang": 1.719, "bond_order": 0.47, "charge": -0.64, "hydrogen_bonds_accepted": 0, "angle_from_the_leaving_atom": 178}], "other_changing_bonds": [{"atoms": "H3–H34", "length_ang": 1.048, "bond_order": 0.35}, {"atoms": "O14–H34", "length_ang": 1.177, "bond_order": 0.47}], "other_imaginary_modes_counted_as_real_per_cm": ["28i"]}, {"point": "the products' complex", "molecules": "Si₁₀H₁₅OF + H₂ + 3 H₂O", "free_energy_at_25_C_kJ_per_mol": {"ωB97M-V": -72.2, "PBE0-D3(BJ)": -62.7, "r²SCAN-D4": -72.7, "LC-ωPBE-D3(BJ)": -65.3, "ωB97M-V in C-PCM": -70.7}, "energy_without_thermal_terms_by_ωB97M-V_kJ_per_mol": -107.7, "centre": "Si2", "centre's_charge": 1.16, "centre's_neighbours": [{"atoms": "Si2–H3", "group": "H₂, which leaves", "length_ang": 6.144, "bond_order": 0, "charge": 0.01}, {"atoms": "Si2–O1", "group": "OH", "length_ang": 1.641, "bond_order": 0.81, "charge": -0.89, "hydrogen_bonds_accepted": 1}, {"atoms": "Si2–Si4", "group": "SiH(Si)(Si)", "length_ang": 2.352, "bond_order": 0.92, "charge": -0.05}, {"atoms": "Si2–Si11", "group": "SiH(Si)(Si)", "length_ang": 2.349, "bond_order": 0.93, "charge": -0.03}, {"atoms": "Si2–F13", "group": "F", "length_ang": 1.644, "bond_order": 0.59, "charge": -0.59, "hydrogen_bonds_accepted": 0}]}], "barrier": {"at_25_C_kJ_per_mol": {"ωB97M-V": 65.5, "PBE0-D3(BJ)": 60.4, "r²SCAN-D4": 49.9, "LC-ωPBE-D3(BJ)": 68.4, "ωB97M-V in C-PCM": 72.4}, "range_over_the_methods_kJ_per_mol": 22.5, "that_range_as_percent_of_ωB97M-V's_barrier": 34, "by_ωB97M-V_it_runs": "from the separate reactants to saddle 2", "its_parts_by_ωB97M-V_kJ_per_mol": {"energy_in_a_vacuum": 24.5, "the_continuum": -3.9, "zero_point_energy": -4.3, "thermal_enthalpy": 1.2, "minus_T_times_entropy": 48.0}, "the_same_rise_by_the_structures'_B3LYP-D4_kJ_per_mol": 80.5}, "rates": [{"celsius": 25, "barrier_by_ωB97M-V_kJ_per_mol": 65.5, "log10_of_the_rate_per_second_with_1_mol_per_L_of_etchant": {"ωB97M-V": 1.3, "PBE0-D3(BJ)": 2.2, "r²SCAN-D4": 4.0, "LC-ωPBE-D3(BJ)": 0.8, "ωB97M-V in C-PCM": 0.1}, "log10_of_the_dilute_rate_constant_from_the_separate_reactants_by_ωB97M-V_L_per_mol_s": 1.3}, {"celsius": 80, "barrier_by_ωB97M-V_kJ_per_mol": 75.1, "log10_of_the_rate_per_second_with_1_mol_per_L_of_etchant": {"ωB97M-V": 1.8, "PBE0-D3(BJ)": 2.5, "r²SCAN-D4": 4.1, "LC-ωPBE-D3(BJ)": 1.3, "ωB97M-V in C-PCM": 0.7}}], "another_path": {"mechanism": "associative: the centre takes a new group, and the bond breaks afterwards", "points": ["the reactants' complex", {"point": "saddle 3", "what": "Between the two ends of its descents, Si2–F13 forms, H33 moves from O14 to O16, H34 moves from F13 to O14 and H37 moves from O16 to O1.", "unstable_mode_per_cm": "557i", "that_mode_mostly_changes": ["O16–H33", "O14–H33"], "free_energy_at_25_C_kJ_per_mol": {"ωB97M-V": 59.1, "PBE0-D3(BJ)": 61.8, "r²SCAN-D4": 52.7, "LC-ωPBE-D3(BJ)": 63.5, "ωB97M-V in C-PCM": 70.5}, "energy_without_thermal_terms_by_ωB97M-V_kJ_per_mol": 7.9, "centre": "Si2", "centre's_charge": 0.84, "centre's_neighbours": [{"atoms": "Si2–H3", "group": "H, which leaves", "length_ang": 1.544, "bond_order": 0.79, "charge": -0.27}, {"atoms": "Si2–O1", "group": "OH", "length_ang": 1.712, "bond_order": 0.68, "charge": -0.86, "hydrogen_bonds_accepted": 1, "angle_from_the_leaving_atom": 93}, {"atoms": "Si2–Si4", "group": "SiH(Si)(Si)", "length_ang": 2.357, "bond_order": 0.92, "charge": 0.01, "angle_from_the_leaving_atom": 94}, {"atoms": "Si2–Si11", "group": "SiH(Si)(Si)", "length_ang": 2.355, "bond_order": 0.92, "charge": -0.01, "angle_from_the_leaving_atom": 95}, {"atoms": "Si2–F13", "group": "F", "length_ang": 1.92, "bond_order": 0.29, "charge": -0.63, "hydrogen_bonds_accepted": 1, "angle_from_the_leaving_atom": 176}], "other_changing_bonds": [{"atoms": "O1–H37", "length_ang": 1.574, "bond_order": 0.17}, {"atoms": "F13–H34", "length_ang": 1.497, "bond_order": 0.16}, {"atoms": "O14–H33", "length_ang": 1.182, "bond_order": 0.44}, {"atoms": "O16–H33", "length_ang": 1.239, "bond_order": 0.39}, {"atoms": "O16–H37", "length_ang": 1.02, "bond_order": 0.67}], "other_imaginary_modes_counted_as_real_per_cm": ["24i"]}, {"point": "intermediate 2", "what": "an adduct", "molecules": "Si₁₀H₁₇OF + 3 H₂O", "free_energy_at_25_C_kJ_per_mol": {"ωB97M-V": 10.7, "PBE0-D3(BJ)": 24.7, "r²SCAN-D4": 23.8, "LC-ωPBE-D3(BJ)": 16.3, "ωB97M-V in C-PCM": 15.9}, "energy_without_thermal_terms_by_ωB97M-V_kJ_per_mol": -43.2, "centre": "Si2", "centre's_charge": 0.76, "centre's_neighbours": [{"atoms": "Si2–H3", "group": "H, which leaves", "length_ang": 1.479, "bond_order": 0.92, "charge": -0.13}, {"atoms": "Si2–O1", "group": "OH₂", "length_ang": 2.406, "bond_order": 0.18, "charge": -0.77, "hydrogen_bonds_accepted": 0, "angle_from_the_leaving_atom": 77}, {"atoms": "Si2–Si4", "group": "SiH(Si)(Si)", "length_ang": 2.349, "bond_order": 0.96, "charge": 0.01, "angle_from_the_leaving_atom": 120}, {"atoms": "Si2–Si11", "group": "SiH(Si)(Si)", "length_ang": 2.348, "bond_order": 0.96, "charge": 0.01, "angle_from_the_leaving_atom": 121}, {"atoms": "Si2–F13", "group": "F", "length_ang": 1.697, "bond_order": 0.51, "charge": -0.63, "hydrogen_bonds_accepted": 0, "angle_from_the_leaving_atom": 98}]}, {"point": "saddle 4", "what": "Between the two ends of its descents, Si2–H3 breaks, H36 moves from O1 to O15, H37 moves from O15 to O16 and H38 moves from O16 to H3.", "unstable_mode_per_cm": "816i", "that_mode_mostly_changes": ["H3–H38", "O16–H38"], "free_energy_at_25_C_kJ_per_mol": {"ωB97M-V": 75.8, "PBE0-D3(BJ)": 71.7, "r²SCAN-D4": 59.2, "LC-ωPBE-D3(BJ)": 79.4, "ωB97M-V in C-PCM": 85.4}, "energy_without_thermal_terms_by_ωB97M-V_kJ_per_mol": 27.1, "centre": "Si2", "centre's_charge": 1.03, "centre's_neighbours": [{"atoms": "Si2–H3", "group": "H, which leaves", "length_ang": 1.705, "bond_order": 0.43, "charge": -0.29}, {"atoms": "Si2–O1", "group": "OH", "length_ang": 1.688, "bond_order": 0.71, "charge": -0.87, "hydrogen_bonds_accepted": 1, "angle_from_the_leaving_atom": 86}, {"atoms": "Si2–Si4", "group": "SiH(Si)(Si)", "length_ang": 2.356, "bond_order": 0.89, "charge": -0.01, "angle_from_the_leaving_atom": 84}, {"atoms": "Si2–Si11", "group": "SiH(Si)(Si)", "length_ang": 2.356, "bond_order": 0.9, "charge": -0.02, "angle_from_the_leaving_atom": 87}, {"atoms": "Si2–F13", "group": "F", "length_ang": 1.732, "bond_order": 0.46, "charge": -0.65, "hydrogen_bonds_accepted": 0, "angle_from_the_leaving_atom": 178}], "other_changing_bonds": [{"atoms": "H3–H38", "length_ang": 1.059, "bond_order": 0.31}, {"atoms": "O15–H37", "length_ang": 1.538, "bond_order": 0.19}, {"atoms": "O16–H37", "length_ang": 1.031, "bond_order": 0.64}, {"atoms": "O16–H38", "length_ang": 1.164, "bond_order": 0.48}]}, "the products' complex"], "barrier_at_25_C_kJ_per_mol": {"ωB97M-V": 75.8, "PBE0-D3(BJ)": 71.7, "r²SCAN-D4": 59.2, "LC-ωPBE-D3(BJ)": 79.4, "ωB97M-V in C-PCM": 85.4}}, "net_reaction": {"about": "That bond's reaction with the neutral reagent, between separate molecules in the continuum with no explicit water, each at 1 mol/L but for water, which is pure. Against eight measured equilibria, ωB97M-V's net reactions are 28 kJ/mol (109%) too favourable for the four in which HF replaces a borate's OH, and 6 (47%) off on average for the rest. Against the NBS tables (Wagman et al., J. Phys. Chem. Ref. Data 11, Suppl. 2, 1982), ωB97M-V in SMD hydrates a lone HF 14 kJ/mol (43%) too weakly, and a water 4 kJ/mol (16%) too strongly, which by itself makes the side with HF too high.", "smiles": "F + O[SiH]1[SiH]2[SiH2][SiH]3[SiH2][SiH]([SiH2]2)[SiH2][SiH]1[SiH2]3 >> O[Si]1(F)[SiH]2[SiH2][SiH]3[SiH2][SiH]([SiH2]2)[SiH2][SiH]1[SiH2]3 + [H][H]", "free_energy_at_25_C_kJ_per_mol": {"ωB97M-V": -106.8, "PBE0-D3(BJ)": -96.6, "r²SCAN-D4": -112.7, "LC-ωPBE-D3(BJ)": -101.0, "CCSD(T)": -103.1, "ωB97M-V in C-PCM": -111.4}, "energy_without_thermal_terms_by_ωB97M-V_kJ_per_mol": -104.2}, "starts_in_the_search": 9279, "series": ["Si–H on cages cut from silicon, in which what changes is the site", "Si(OH)–H on an edge of a ten-atom cage cut from silicon and capped with H, as on a (100) face with each etchant"], "structures_ang": {"the separate cluster": ["O -1.976 -3.058 0.695", "Si -0.884 -2.355 -0.363", "Si 1.015 -1.841 0.912", "Si 2.613 -0.806 -0.463", "Si 1.733 1.164 -1.385", "Si 1.101 2.618 0.346", "Si -0.516 1.591 1.704", "Si 0.389 -0.368 2.629", "Si -2.395 1.059 0.401", "Si -1.772 -0.402 -1.326", "Si -0.151 0.630 -2.676", "H -2.850 -3.300 0.350", "H -0.534 -3.320 -1.445", "H 1.585 -3.091 1.494", "H 3.022 -1.736 -1.552", "H 3.824 -0.490 0.345", "H 2.763 1.818 -2.243", "H 0.550 3.876 -0.231", "H 2.293 2.974 1.164", "H -0.912 2.523 2.800", "H 1.577 -0.027 3.460", "H -0.615 -1.022 3.514", "H -2.979 2.306 -0.166", "H -3.434 0.418 1.254", "H -2.968 -0.747 -2.151", "H -0.719 1.867 -3.280", "H 0.240 -0.282 -3.787"], "the reactants' complex": ["O 1.888 0.523 1.865", "Si 0.521 -0.416 1.687", "H 0.086 -0.718 3.077", "Si 0.954 -2.434 0.559", "Si 1.529 -2.014 -1.678", "Si -0.216 -0.870 -2.753", "Si -2.153 -2.196 -2.691", "Si -2.754 -2.619 -0.462", "Si -0.995 -3.746 0.607", "Si -3.151 -0.580 0.631", "Si -1.209 0.740 0.586", "Si -0.643 1.159 -1.653", "F 2.365 4.067 -0.470", "O 0.689 4.358 1.228", "O 1.566 2.874 3.247", "O 3.198 1.470 -0.240", "H 2.362 0.848 1.045", "H 2.065 -3.164 1.237", "H 2.776 -1.200 -1.740", "H 1.795 -3.300 -2.382", "H 0.162 -0.603 -4.172", "H -1.907 -3.483 -3.400", "H -3.267 -1.495 -3.390", "H -3.986 -3.460 -0.421", "H -1.367 -4.045 2.018", "H -0.740 -5.043 -0.081", "H -4.266 0.142 -0.044", "H -3.560 -0.834 2.040", "H -1.471 2.035 1.283", "H -1.773 1.858 -2.328", "H 0.550 2.043 -1.734", "H 1.631 4.190 0.246", "H 0.961 3.804 2.020", "H -0.168 4.002 0.939", "H 0.922 2.725 3.956", "H 1.698 1.990 2.825", "H 3.010 0.999 -1.066", "H 2.902 2.394 -0.395"], "saddle 1": ["O -0.149 2.226 1.805", "Si -0.222 0.525 1.922", "H 0.096 -0.134 3.222", "Si 2.100 0.358 1.168", "Si 2.614 0.937 -1.048", "Si 1.432 -0.478 -2.494", "Si 2.101 -2.703 -2.158", "Si 1.749 -3.297 0.085", "Si 2.950 -1.815 1.447", "Si -0.531 -3.064 0.583", "Si -1.261 -0.845 0.298", "Si -0.844 -0.324 -1.955", "F -1.960 0.793 2.674", "O -3.136 2.800 -0.670", "O -0.610 3.470 -0.569", "O -3.830 2.010 1.510", "H -0.894 2.668 2.245", "H 2.982 1.226 2.021", "H 4.073 0.848 -1.351", "H 2.205 2.343 -1.343", "H 1.638 -0.104 -3.925", "H 3.544 -2.860 -2.501", "H 1.331 -3.606 -3.061", "H 2.173 -4.712 0.302", "H 4.402 -1.918 1.118", "H 2.805 -2.256 2.866", "H -1.329 -3.961 -0.303", "H -0.779 -3.510 1.985", "H -2.750 -0.880 0.440", "H -1.615 -1.285 -2.797", "H -1.350 1.037 -2.291", "H -3.482 2.361 0.454", "H -3.245 2.102 -1.337", "H -2.152 3.044 -0.673", "H -0.306 2.994 0.243", "H -0.077 3.111 -1.296", "H -4.582 1.402 1.407", "H -3.089 1.494 1.977"], "intermediate 1": ["O 1.100 -0.123 2.617", "Si -0.061 0.860 1.828", "H -0.284 2.262 2.293", "Si -1.593 0.036 0.221", "Si -0.778 -1.515 -1.346", "Si 0.913 -0.611 -2.694", "Si 0.007 1.194 -3.888", "Si -0.785 2.810 -2.381", "Si -2.442 1.833 -1.041", "Si 0.982 3.473 -0.993", "Si 1.698 1.635 0.286", "Si 2.621 0.149 -1.280", "F -1.248 0.341 3.142", "O -0.444 -3.662 2.101", "O -1.842 -2.185 3.561", "O 1.749 -2.543 1.666", "H 0.777 -0.473 3.464", "H -2.786 -0.614 0.848", "H -0.271 -2.744 -0.671", "H -1.919 -1.946 -2.207", "H 1.404 -1.648 -3.650", "H 1.048 1.794 -4.771", "H -1.098 0.719 -4.769", "H -1.357 3.963 -3.139", "H -3.557 1.347 -1.906", "H -3.021 2.866 -0.133", "H 0.494 4.572 -0.106", "H 2.065 4.062 -1.835", "H 2.875 2.161 1.062", "H 3.710 0.754 -2.104", "H 3.220 -1.042 -0.604", "H -1.636 -1.223 3.432", "H 0.482 -3.196 1.880", "H -0.920 -3.784 1.261", "H -1.672 -2.371 4.498", "H -1.023 -3.023 2.712", "H 1.597 -1.593 1.920", "H 1.993 -2.535 0.727"], "saddle 2": ["O 1.292 0.802 2.657", "Si 0.263 0.972 1.321", "H 1.150 -0.467 0.655", "Si -1.649 -0.369 1.052", "Si -3.389 0.980 0.238", "Si -2.709 2.001 -1.767", "Si -2.189 0.326 -3.331", "Si -0.439 -1.019 -2.526", "Si -1.190 -2.024 -0.542", "Si 1.442 0.359 -2.243", "Si 0.962 2.021 -0.663", "Si -0.805 3.345 -1.460", "F -0.537 2.333 2.001", "O 2.686 -1.987 1.188", "O 1.351 -3.936 2.383", "O 3.704 -0.394 2.998", "H 2.878 0.145 2.908", "H -2.059 -1.002 2.342", "H -4.618 0.180 -0.037", "H -3.755 2.025 1.235", "H -3.825 2.835 -2.304", "H -1.795 0.953 -4.625", "H -3.394 -0.514 -3.589", "H -0.135 -2.077 -3.536", "H -2.426 -2.793 -0.870", "H -0.190 -3.001 -0.030", "H 1.755 0.965 -3.570", "H 2.629 -0.440 -1.833", "H 2.169 2.873 -0.434", "H -1.112 4.441 -0.498", "H -0.466 3.983 -2.765", "H 0.521 -4.057 1.893", "H 2.192 -2.724 1.664", "H 1.865 -1.195 0.895", "H 1.121 1.460 3.350", "H 1.073 -3.692 3.281", "H 3.210 -1.483 1.889", "H 4.421 0.173 2.674"], "the products' complex": ["O -0.605 2.098 -1.616", "Si -1.543 0.887 -1.026", "H 4.490 0.545 0.087", "Si -1.519 0.826 1.326", "Si -2.965 -0.874 2.051", "Si -2.303 -2.927 1.126", "Si -0.111 -3.394 1.826", "Si 1.349 -1.720 1.064", "Si 0.690 0.348 1.961", "Si 1.256 -1.703 -1.281", "Si -0.913 -1.158 -1.996", "Si -2.390 -2.811 -1.219", "F -3.088 1.192 -1.496", "O -0.027 4.129 -0.071", "O 2.025 2.160 -2.549", "O 2.643 3.635 -0.312", "H -0.450 2.919 -1.048", "H -1.946 2.147 1.870", "H -2.933 -0.962 3.537", "H -4.359 -0.551 1.638", "H -3.222 -4.003 1.599", "H 0.321 -4.714 1.289", "H -0.071 -3.467 3.313", "H 2.740 -2.032 1.501", "H 0.786 0.286 3.446", "H 1.593 1.430 1.485", "H 2.240 -0.738 -1.839", "H 1.607 -3.057 -1.791", "H -0.970 -1.056 -3.483", "H -2.007 -4.128 -1.797", "H -3.778 -2.501 -1.658", "H -0.223 5.003 -0.442", "H 2.527 3.063 -1.111", "H 0.963 4.047 -0.094", "H 2.431 1.280 -2.572", "H 1.085 2.002 -2.307", "H 3.774 0.777 0.194", "H 2.904 3.023 0.394"], "saddle 3": ["O -0.735 -2.811 0.531", "Si -0.205 -1.296 -0.064", "H 1.086 -1.902 -0.654", "Si -0.850 -0.280 -2.091", "Si -2.142 1.643 -1.731", "Si -0.969 3.126 -0.336", "Si 1.003 3.752 -1.449", "Si 2.335 1.861 -1.856", "Si 1.113 0.373 -3.203", "Si 2.882 0.894 0.213", "Si 0.921 0.239 1.324", "Si -0.359 2.163 1.719", "F -1.873 -0.662 0.644", "O -2.601 -0.988 3.016", "O 0.923 -4.926 -0.048", "O -1.443 -3.101 3.005", "H -0.123 -3.548 0.291", "H -1.599 -1.218 -2.985", "H -2.424 2.364 -3.008", "H -3.463 1.308 -1.129", "H -1.790 4.351 -0.095", "H 1.763 4.736 -0.625", "H 0.668 4.421 -2.739", "H 3.581 2.283 -2.564", "H 0.807 1.059 -4.493", "H 1.959 -0.810 -3.531", "H 3.783 -0.274 -0.001", "H 3.651 1.896 1.008", "H 1.304 -0.376 2.633", "H 0.407 3.185 2.492", "H -1.576 1.846 2.519", "H -2.188 -0.322 3.591", "H -2.032 -2.018 3.128", "H -2.356 -0.743 2.059", "H 0.559 -5.486 -0.753", "H 1.754 -4.585 -0.416", "H -1.123 -3.052 2.038", "H -0.647 -3.103 3.562"], "intermediate 2": ["O 0.718 -1.294 -1.506", "Si -1.115 0.236 -1.210", "H -1.216 -0.123 -2.641", "Si -1.788 -1.285 0.449", "Si 0.004 -2.392 1.476", "Si 1.575 -0.827 2.244", "Si 0.512 0.495 3.869", "Si -1.309 1.626 2.909", "Si -2.830 0.028 2.096", "Si -0.492 3.013 1.197", "Si 0.554 1.705 -0.452", "Si 2.361 0.612 0.564", "F -2.440 1.295 -1.152", "O 0.550 1.728 -4.504", "O -0.511 -3.611 -2.366", "O 2.267 -0.169 -3.451", "H -0.332 1.325 -4.479", "H -2.769 -2.273 -0.090", "H 0.629 -3.407 0.588", "H -0.517 -3.121 2.670", "H 2.726 -1.538 2.875", "H 0.038 -0.364 4.991", "H 1.476 1.482 4.434", "H -1.975 2.462 3.952", "H -4.040 0.705 1.552", "H -3.272 -0.823 3.238", "H -1.602 3.816 0.613", "H 0.482 3.971 1.795", "H 1.032 2.594 -1.552", "H 3.220 1.639 1.223", "H 3.216 -0.105 -0.417", "H 0.333 -2.130 -1.857", "H 1.692 0.539 -3.829", "H 0.493 2.465 -3.875", "H -0.505 -4.224 -1.613", "H -1.450 -3.415 -2.508", "H 2.988 0.303 -3.007", "H 1.297 -0.939 -2.226"], "saddle 4": ["O 0.669 -0.632 2.707", "Si 0.028 -0.035 1.265", "H 0.714 -1.409 0.523", "Si -1.980 -0.811 0.307", "Si -1.449 -2.105 -1.574", "Si -0.172 -0.833 -3.082", "Si -1.466 1.014 -3.742", "Si -1.998 2.338 -1.876", "Si -3.259 1.032 -0.382", "Si 0.006 3.103 -0.914", "Si 1.298 1.266 -0.234", "Si 1.811 -0.010 -2.132", "F -0.701 1.321 2.056", "O 0.218 0.715 5.053", "O 2.959 -1.969 3.058", "O 2.409 -2.832 0.727", "H 0.451 -0.107 3.516", "H -2.772 -1.639 1.268", "H -0.707 -3.334 -1.179", "H -2.683 -2.546 -2.287", "H 0.151 -1.658 -4.284", "H -2.718 0.544 -4.401", "H -0.713 1.825 -4.741", "H -2.812 3.505 -2.330", "H -4.509 0.610 -1.078", "H -3.667 1.858 0.790", "H -0.298 3.993 0.242", "H 0.719 3.932 -1.929", "H 2.566 1.754 0.393", "H 2.724 -1.136 -1.783", "H 2.508 0.816 -3.160", "H 3.066 -2.584 0.051", "H -0.550 1.308 5.013", "H 0.012 0.100 5.775", "H 3.704 -1.349 3.105", "H 2.139 -1.404 3.014", "H 2.785 -2.551 1.644", "H 1.518 -2.093 0.599"]}, "run_times": ["search by a learned potential (OrbMol-v2) plus a model of solvation (38 atoms): 1,130 s on 32 vCPUs (AMD EPYC).", "convergence of saddles, with the descents to their ends, by B3LYP-D4 in C-PCM water, in PySCF, 4 runs (38 atoms): 2,374 to 2,956 s each on 16 vCPUs (AMD EPYC, Intel Xeon).", "relaxation of the lowest candidates by B3LYP-D4 in C-PCM water, in PySCF, 6 runs (27 to 38 atoms): 231 to 1,613 s each on 16 vCPUs (AMD EPYC, Intel Xeon).", "vibrations by B3LYP-D4 in C-PCM water, in PySCF, 18 runs (27 to 38 atoms): 805 to 1,538 s each on 32 vCPUs (AMD EPYC, Intel Xeon).", "search by a learned potential (OrbMol-v2) plus a model of solvation, 3 runs (11 to 27 atoms): 46 to 238 s each on 16 vCPUs (AMD EPYC, Intel Xeon).", "relaxation of the lowest candidates by B3LYP-D4 in C-PCM water, in PySCF, 3 runs (2 to 11 atoms): 12 to 117 s each on 4 vCPUs (AMD EPYC).", "vibrations by B3LYP-D4 in C-PCM water, in PySCF, 3 runs (2 to 11 atoms): 4 to 113 s each on 4 vCPUs (AMD EPYC).", "search by a learned potential (OrbMol-v2) plus a model of solvation, 2 runs (2 atoms): 11 to 13 s each on 4 vCPUs (AMD EPYC).", "def2-TZVPD single points in PySCF, in four functionals in SMD water, and in ωB97M-V also in C-PCM and a vacuum, 8 runs (38 atoms): 701 to 1,144 s each on 16 vCPUs (AMD EPYC).", "def2-TZVPD single points in PySCF, in four functionals in SMD water, and in ωB97M-V also in C-PCM and a vacuum, 2 runs (27 atoms): 542 to 688 s each on 8 vCPUs (AMD EPYC).", "def2-TZVPD single points in PySCF, in four functionals in SMD water, and in ωB97M-V also in C-PCM and a vacuum, 3 runs (2 to 11 atoms): 5 to 71 s each on 4 vCPUs (AMD EPYC)."]}